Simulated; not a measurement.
{"material": "amorphous Si₀.₆Ho₀.₄O₁.₈ on 4H-SiC", "family": "amorphous insulators on GaN and silicon carbide", "design": {"channel": "4H-SiC", "host": "Si", "guest": "Ho", "share": 0.4, "nitrogen": 0}, "what": "one periodic stack of amorphous Si₀.₆Ho₀.₄O₁.₈ and 4H-SiC(0001), with two interfaces", "formula": "Ho14C120H24O75Si141", "method": "Quenched from the melt with the learned potential PET-MAD, and partly relaxed in r²SCAN (our DFT code) with the channel's inner planes held. The barriers use this stack's line-up, HSE06 edges for the channel, and dielectric-dependent PBE0 edges for the vibrating glass. The channel is two mirrored halves, whose backs are capped with hydrogen and face each other across a gap.", "check_against_measurements": {"summary": "Barriers for holes were compared with 18 photoemission values from three groups, mostly of simple oxides on GaN. A change of insulator within one group's values was 0.63 eV off, against 1.03 eV for predicting no change, but among the metal oxides alone it was hardly better than predicting no change. Barriers for electrons failed the same check (1.6 eV off, no better than no change), and oxynitrides, the interface's own dipole and the other properties are unchecked.", "properties": {"barrier for holes": {"bar": "missed, with an error in a change of 0.63 eV, where 0.5 was allowed and predicting no change gives 1.03", "least_change_taken_as_resolved": "0.65 eV"}}, "failed": {"barrier for electrons": "an error in a change of 1.63 eV, against a bar of 0.50 and 1.60 for predicting no change"}}, "known_limit": "Against 12 measured cases on GaN and SiC, ten of this method's conduction edges were within about 0.8 eV, as often high as low. MgO's was about 3 eV too low, and that of an oxide of Al and Ti 1.5 eV too high. So a change in the barrier for electrons between insulators was no better than predicting none. Where our DFT code holds a lanthanide's 4f shell in the core, it uses pslibrary's PAW files with an added f projector. That projector was set by agreement with VASP, so a repeat in VASP isn't wholly independent.", "caveats": ["The learned potential treated Ho as Y. DFT has Ho with its 4f shell in the core, so the edges leave out any 4f levels.", "By our own rule, a cell is partly crystallised if its cations' strongest Bragg peak is over half a perfect crystal's. Glassy ones have 0.15 to 0.4 of it, and some lie between.", "The hybrid's gaps of these glasses can miss those of real films by about 2 eV either way. Silica's is 9.9 eV against a measured 8.9 (Afanas'ev and Stesmans, 2000), and MgO's barriers on GaN are 2.3 eV for holes and 0.1 for electrons, against a measured 1.2 and 2.8 (Supardan and colleagues, 2019)."], "against_photoemission": "This very pair wasn't compared. In the check's SiO₂ on 4H-SiC, the insulator's conduction edge over the channel's valence edge is 0.13 eV above one group's measured value, and the barrier for holes is 0.88 eV above one group's measured value. This design may miss by another amount.", "quench_ps": 13.8, "partly_crystallised": false, "strongest_bragg_peak_of_the_cations": 0.198, "barriers_ev": {"electrons": 1.361, "holes": 3.215}, "r2scan_gap_at_one_k_point_ev": 2.424, "largest_force_left_ev_angstrom": 0.084, "structure_from_learned_potential": {"lattice_angstrom": [[9.228, 5.328, 0.0], [-9.228, 5.328, 0.0], [0.0, 0.0, 44.967]], "sites_fractional": [["Si", 0.0021, 0.501, 0.6096], ["Si", 0.1684, 0.8421, 0.6108], ["Si", 0.0057, 0.0068, 0.6102], ["Si", 0.1677, 0.3379, 0.6088], ["Si", 0.3365, 0.679, 0.6098], ["Si", 0.3375, 0.1726, 0.6102], ["Si", 0.5033, 0.5097, 0.6115], ["Si", 0.6657, 0.8425, 0.6101], ["Si", 0.5033, 0.0046, 0.6068], ["Si", 0.6666, 0.3353, 0.6117], ["Si", 0.8348, 0.6685, 0.6088], ["Si", 0.8377, 0.1743, 0.6092], ["C", 0.1665, 0.673, 0.5969], ["C", 0.3346, 0.0043, 0.5953], ["C", 0.1702, 0.1717, 0.5957], ["C", 0.336, 0.5078, 0.5971], ["C", 0.5019, 0.8378, 0.5936], ["C", 0.5029, 0.3418, 0.5968], ["C", 0.6689, 0.674, 0.5967], ["C", 0.8368, 0.0051, 0.5969], ["C", 0.6702, 0.1723, 0.5952], ["C", 0.8343, 0.5011, 0.5963], ["C", 0.0013, 0.8377, 0.596], ["C", 0.0026, 0.3375, 0.5939], ["Si", 0.1666, 0.668, 0.554], ["Si", 0.333, 0.0004, 0.5535], ["Si", 0.1672, 0.1674, 0.5537], ["Si", 0.334, 0.5014, 0.5541], ["Si", 0.5003, 0.8336, 0.5527], ["Si", 0.5005, 0.3351, 0.5543], ["Si", 0.6666, 0.6677, 0.554], ["Si", 0.8339, 0.0007, 0.554], ["Si", 0.6676, 0.1682, 0.5534], ["Si", 0.8332, 0.4994, 0.5539], ["Si", 0.0004, 0.8341, 0.5537], ["Si", 0.0001, 0.3339, 0.5529], ["C", 0.1667, 0.5, 0.5396], ["C", 0.3333, 0.8333, 0.5396], ["C", 0.1667, 1.0, 0.5396], ["C", 0.3333, 0.3333, 0.5396], ["C", 0.5, 0.6667, 0.5396], ["C", 0.5, 0.1667, 0.5396], ["C", 0.6667, 0.5, 0.5396], ["C", 0.8333, 0.8333, 0.5396], ["C", 0.6667, 1.0, 0.5396], ["C", 0.8333, 0.3333, 0.5396], ["C", 0.0, 0.6667, 0.5396], ["C", 0.0, 0.1667, 0.5396], ["Si", 0.1667, 0.5, 0.4974], ["Si", 0.3333, 0.8333, 0.4974], ["Si", 0.1667, 1.0, 0.4974], ["Si", 0.3333, 0.3333, 0.4974], ["Si", 0.5, 0.6667, 0.4974], ["Si", 0.5, 0.1667, 0.4974], ["Si", 0.6667, 0.5, 0.4974], ["Si", 0.8333, 0.8333, 0.4974], ["Si", 0.6667, 1.0, 0.4974], ["Si", 0.8333, 0.3333, 0.4974], ["Si", 0.0, 0.6667, 0.4974], ["Si", 0.0, 0.1667, 0.4974], ["C", 0.1667, 0.6667, 0.4834], ["C", 0.3333, 0.0, 0.4834], ["C", 0.1667, 0.1667, 0.4834], ["C", 0.3333, 0.5, 0.4834], ["C", 0.5, 0.8333, 0.4834], ["C", 0.5, 0.3333, 0.4834], ["C", 0.6667, 0.6667, 0.4834], ["C", 0.8333, 0.0, 0.4834], ["C", 0.6667, 0.1667, 0.4834], ["C", 0.8333, 0.5, 0.4834], ["C", 0.0, 0.8333, 0.4834], ["C", 0.0, 0.3333, 0.4834], ["Si", 0.1667, 0.6667, 0.4414], ["Si", 0.3333, 0.0, 0.4414], ["Si", 0.1667, 0.1667, 0.4414], ["Si", 0.3333, 0.5, 0.4414], ["Si", 0.5, 0.8333, 0.4414], ["Si", 0.5, 0.3333, 0.4414], ["Si", 0.6667, 0.6667, 0.4414], ["Si", 0.8333, 0.0, 0.4414], ["Si", 0.6667, 0.1667, 0.4414], ["Si", 0.8333, 0.5, 0.4414], ["Si", 0.0, 0.8333, 0.4414], ["Si", 0.0, 0.3333, 0.4414], ["C", 1.0, 0.5, 0.4276], ["C", 0.1667, 0.8333, 0.4276], ["C", 0.0, 0.0, 0.4276], ["C", 0.1667, 0.3333, 0.4276], ["C", 0.3333, 0.6667, 0.4276], ["C", 0.3333, 0.1667, 0.4276], ["C", 0.5, 0.5, 0.4276], ["C", 0.6667, 0.8333, 0.4276], ["C", 0.5, 1.0, 0.4276], ["C", 0.6667, 0.3333, 0.4276], ["C", 0.8333, 0.6667, 0.4276], ["C", 0.8333, 0.1667, 0.4276], ["Si", 1.0, 0.5, 0.3855], ["Si", 0.1667, 0.8333, 0.3855], ["Si", 0.0, 0.0, 0.3855], ["Si", 0.1667, 0.3333, 0.3855], ["Si", 0.3333, 0.6667, 0.3855], ["Si", 0.3333, 0.1667, 0.3855], ["Si", 0.5, 0.5, 0.3855], ["Si", 0.6667, 0.8333, 0.3855], ["Si", 0.5, 1.0, 0.3855], ["Si", 0.6667, 0.3333, 0.3855], ["Si", 0.8333, 0.6667, 0.3855], ["Si", 0.8333, 0.1667, 0.3855], ["C", 0.1667, 0.6667, 0.3714], ["C", 0.3333, 0.0, 0.3714], ["C", 0.1667, 0.1667, 0.3714], ["C", 0.3333, 0.5, 0.3714], ["C", 0.5, 0.8333, 0.3714], ["C", 0.5, 0.3333, 0.3714], ["C", 0.6667, 0.6667, 0.3714], ["C", 0.8333, 0.0, 0.3714], ["C", 0.6667, 0.1667, 0.3714], ["C", 0.8333, 0.5, 0.3714], ["C", 0.0, 0.8333, 0.3714], ["C", 0.0, 0.3333, 0.3714], ["H", 0.1667, 0.6667, 0.3476], ["H", 0.3333, 0.0, 0.3476], ["H", 0.1667, 0.1667, 0.3476], ["H", 0.3333, 0.5, 0.3476], ["H", 0.5, 0.8333, 0.3476], ["H", 0.5, 0.3333, 0.3476], ["H", 0.6667, 0.6667, 0.3476], ["H", 0.8333, 0.0, 0.3476], ["H", 0.6667, 0.1667, 0.3476], ["H", 0.8333, 0.5, 0.3476], ["H", 0.0, 0.8333, 0.3476], ["H", 0.0, 0.3333, 0.3476], ["Si", 0.9977, 0.5004, 0.0011], ["Si", 0.1665, 0.8348, 0.0031], ["Si", 0.9989, 0.0022, 0.0015], ["Si", 0.1643, 0.3332, 0.9987], ["Si", 0.3279, 0.6653, 0.9998], ["Si", 0.3297, 0.1681, 0.9989], ["Si", 0.497, 0.5006, 0.9993], ["Si", 0.6658, 0.8313, 0.0003], ["Si", 0.4973, 0.9996, 0.9987], ["Si", 0.6582, 0.3301, 0.9988], ["Si", 0.8318, 0.6685, 0.0013], ["Si", 0.8306, 0.1663, 0.9988], ["C", 0.1642, 0.6661, 0.0155], ["C", 0.3328, 0.0026, 0.0142], ["C", 0.1645, 0.1674, 0.0139], ["C", 0.3304, 0.5006, 0.0134], ["C", 0.4981, 0.8317, 0.0125], ["C", 0.4959, 0.3333, 0.0136], ["C", 0.6646, 0.6659, 0.0147], ["C", 0.8305, 0.0006, 0.014], ["C", 0.6647, 0.1667, 0.0129], ["C", 0.8285, 0.4983, 0.0128], ["C", 0.9991, 0.8348, 0.015], ["C", 0.9967, 0.3327, 0.0132], ["Si", 0.1666, 0.6663, 0.0568], ["Si", 0.3337, 0.0011, 0.056], ["Si", 0.1667, 0.167, 0.0559], ["Si", 0.3328, 0.5001, 0.0555], ["Si", 0.4997, 0.8329, 0.0554], ["Si", 0.4991, 0.3331, 0.0556], ["Si", 0.6659, 0.6663, 0.0563], ["Si", 0.8327, 0.0004, 0.056], ["Si", 0.6663, 0.1667, 0.0554], ["Si", 0.832, 0.4993, 0.0557], ["Si", 0.9999, 0.8338, 0.0567], ["Si", 0.9994, 0.3329, 0.0556], ["C", 0.1667, 0.5, 0.0699], ["C", 0.3333, 0.8333, 0.0699], ["C", 0.1667, 1.0, 0.0699], ["C", 0.3333, 0.3333, 0.0699], ["C", 0.5, 0.6667, 0.0699], ["C", 0.5, 0.1667, 0.0699], ["C", 0.6667, 0.5, 0.0699], ["C", 0.8333, 0.8333, 0.0699], ["C", 0.6667, 1.0, 0.0699], ["C", 0.8333, 0.3333, 0.0699], ["C", 0.0, 0.6667, 0.0699], ["C", 0.0, 0.1667, 0.0699], ["Si", 0.1667, 0.5, 0.112], ["Si", 0.3333, 0.8333, 0.112], ["Si", 0.1667, 1.0, 0.112], ["Si", 0.3333, 0.3333, 0.112], ["Si", 0.5, 0.6667, 0.112], ["Si", 0.5, 0.1667, 0.112], ["Si", 0.6667, 0.5, 0.112], ["Si", 0.8333, 0.8333, 0.112], ["Si", 0.6667, 1.0, 0.112], ["Si", 0.8333, 0.3333, 0.112], ["Si", 0.0, 0.6667, 0.112], ["Si", 0.0, 0.1667, 0.112], ["C", 0.1667, 0.6667, 0.126], ["C", 0.3333, 0.0, 0.126], ["C", 0.1667, 0.1667, 0.126], ["C", 0.3333, 0.5, 0.126], ["C", 0.5, 0.8333, 0.126], ["C", 0.5, 0.3333, 0.126], ["C", 0.6667, 0.6667, 0.126], ["C", 0.8333, 0.0, 0.126], ["C", 0.6667, 0.1667, 0.126], ["C", 0.8333, 0.5, 0.126], ["C", 0.0, 0.8333, 0.126], ["C", 0.0, 0.3333, 0.126], ["Si", 0.1667, 0.6667, 0.168], ["Si", 0.3333, 0.0, 0.168], ["Si", 0.1667, 0.1667, 0.168], ["Si", 0.3333, 0.5, 0.168], ["Si", 0.5, 0.8333, 0.168], ["Si", 0.5, 0.3333, 0.168], ["Si", 0.6667, 0.6667, 0.168], ["Si", 0.8333, 0.0, 0.168], ["Si", 0.6667, 0.1667, 0.168], ["Si", 0.8333, 0.5, 0.168], ["Si", 0.0, 0.8333, 0.168], ["Si", 0.0, 0.3333, 0.168], ["C", 1.0, 0.5, 0.1819], ["C", 0.1667, 0.8333, 0.1819], ["C", 0.0, 0.0, 0.1819], ["C", 0.1667, 0.3333, 0.1819], ["C", 0.3333, 0.6667, 0.1819], ["C", 0.3333, 0.1667, 0.1819], ["C", 0.5, 0.5, 0.1819], ["C", 0.6667, 0.8333, 0.1819], ["C", 0.5, 1.0, 0.1819], ["C", 0.6667, 0.3333, 0.1819], ["C", 0.8333, 0.6667, 0.1819], ["C", 0.8333, 0.1667, 0.1819], ["Si", 1.0, 0.5, 0.224], ["Si", 0.1667, 0.8333, 0.224], ["Si", 0.0, 0.0, 0.224], ["Si", 0.1667, 0.3333, 0.224], ["Si", 0.3333, 0.6667, 0.224], ["Si", 0.3333, 0.1667, 0.224], ["Si", 0.5, 0.5, 0.224], ["Si", 0.6667, 0.8333, 0.224], ["Si", 0.5, 1.0, 0.224], ["Si", 0.6667, 0.3333, 0.224], ["Si", 0.8333, 0.6667, 0.224], ["Si", 0.8333, 0.1667, 0.224], ["C", 0.1667, 0.6667, 0.238], ["C", 0.3333, 0.0, 0.238], ["C", 0.1667, 0.1667, 0.238], ["C", 0.3333, 0.5, 0.238], ["C", 0.5, 0.8333, 0.238], ["C", 0.5, 0.3333, 0.238], ["C", 0.6667, 0.6667, 0.238], ["C", 0.8333, 0.0, 0.238], ["C", 0.6667, 0.1667, 0.238], ["C", 0.8333, 0.5, 0.238], ["C", 0.0, 0.8333, 0.238], ["C", 0.0, 0.3333, 0.238], ["H", 0.1667, 0.6667, 0.2618], ["H", 0.3333, 0.0, 0.2618], ["H", 0.1667, 0.1667, 0.2618], ["H", 0.3333, 0.5, 0.2618], ["H", 0.5, 0.8333, 0.2618], ["H", 0.5, 0.3333, 0.2618], ["H", 0.6667, 0.6667, 0.2618], ["H", 0.8333, 0.0, 0.2618], ["H", 0.6667, 0.1667, 0.2618], ["H", 0.8333, 0.5, 0.2618], ["H", 0.0, 0.8333, 0.2618], ["H", 0.0, 0.3333, 0.2618], ["Si", 0.8324, 0.1839, 0.9266], ["O", 0.4101, 0.8939, 0.8527], ["O", 0.6545, 0.3197, 0.6475], ["O", 0.0192, 0.0094, 0.7373], ["Si", 0.844, 0.8408, 0.9511], ["O", 0.8329, 0.6569, 0.645], ["O", 0.4222, 0.4677, 0.7039], ["O", 0.942, 0.7443, 0.8126], ["Si", 0.65, 0.327, 0.9266], ["Si", 0.4409, 0.3742, 0.7301], ["Si", 0.8468, 0.3168, 0.8239], ["O", 0.3394, 0.4304, 0.8427], ["O", 0.5384, 0.3032, 0.7202], ["Ho", 0.6948, 0.9986, 0.7847], ["Ho", 0.0687, 0.3672, 0.7385], ["O", 0.187, 0.5269, 0.8706], ["O", 0.8776, 0.398, 0.7429], ["O", 0.7137, 0.2165, 0.8025], ["Si", 0.4967, 0.8495, 0.6628], ["O", 0.8991, 0.5623, 0.6959], ["O", 0.0159, 0.3261, 0.6942], ["O", 0.69, 0.8269, 0.9633], ["O", 0.6709, 0.9782, 0.8406], ["O", 0.3977, 0.2252, 0.8493], ["Ho", 0.6886, 0.3892, 0.7649], ["O", 0.5241, 0.185, 0.9079], ["O", 0.8684, 0.8789, 0.8517], ["O", 0.1319, 0.6896, 0.917], ["O", 0.138, 0.191, 0.8711], ["O", 0.4879, 0.9971, 0.9632], ["O", 0.0137, 0.5248, 0.9644], ["O", 0.6335, 0.8462, 0.7468], ["Si", 0.1543, 0.67, 0.9514], ["O", 0.1497, 0.3363, 0.645], ["O", 0.737, 0.0508, 0.9049], ["O", 0.97, 0.8294, 0.6899], ["O", 0.5082, 0.9975, 0.6431], ["O", 0.1643, 0.7103, 0.8218], ["O", 0.3413, 0.9867, 0.807], ["Si", 0.3983, 0.0618, 0.7746], ["Si", 0.0798, 0.2674, 0.7984], ["Ho", 0.8234, 0.8132, 0.7429], ["Ho", 0.4264, 0.8081, 0.7305], ["O", 0.4763, 0.9387, 0.6925], ["O", 0.1304, 0.6164, 0.7331], ["O", 0.8297, 0.1597, 0.9622], ["Si", 0.516, 0.8276, 0.8423], ["O", 0.3207, 0.1646, 0.9626], ["O", 0.1521, 0.0148, 0.9146], ["O", 0.2994, 0.6668, 0.963], ["Si", 0.2589, 0.2444, 0.8453], ["O", 0.8178, 0.8818, 0.792], ["O", 0.4807, 0.2311, 0.7806], ["Ho", 0.8846, 0.091, 0.8671], ["O", 0.1666, 0.1932, 0.8137], ["O", 0.3385, 0.163, 0.6459], ["O", 0.6693, 0.4723, 0.9124], ["Si", 0.5322, 0.5956, 0.6817], ["O", 0.1915, 0.9263, 0.857], ["Ho", 0.9946, 0.479, 0.8922], ["Si", 0.0066, 0.3346, 0.6593], ["O", 0.494, 0.7224, 0.6893], ["O", 0.0076, 0.4795, 0.6458], ["O", 0.1622, 0.8604, 0.6478], ["O", 0.8218, 0.8116, 0.9161], ["O", 0.2648, 0.0085, 0.751], ["O", 0.2185, 0.0479, 0.6954], ["Si", 0.849, 0.6655, 0.6801], ["O", 0.643, 0.8545, 0.6462], ["O", 0.977, 0.2743, 0.8268], ["O", 0.5112, 0.5321, 0.6483], ["O", 0.9558, 0.6228, 0.8629], ["O", 0.8598, 0.1945, 0.6455], ["Si", 0.8159, 0.7851, 0.8201], ["O", 0.3671, 0.467, 0.9016], ["O", 0.6989, 0.6499, 0.6949], ["O", 0.3525, 0.717, 0.6454], ["Ho", 0.4528, 0.5467, 0.7995], ["O", 0.0243, 0.0098, 0.6469], ["Si", 0.9588, 0.5671, 0.73], ["O", 0.4804, 0.6961, 0.8664], ["Ho", 0.0094, 0.8415, 0.8856], ["O", 0.6622, 0.6349, 0.8204], ["O", 0.6409, 0.3231, 0.9626], ["O", 0.981, 0.9867, 0.9644], ["Ho", 0.544, 0.1542, 0.8587], ["O", 0.8734, 0.6331, 0.7496], ["Ho", 0.1933, 0.2376, 0.9236], ["Si", 0.3362, 0.5298, 0.8712], ["O", 0.4822, 0.7652, 0.8086], ["O", 0.8394, 0.6951, 0.9649], ["Ho", 0.3345, 0.009, 0.9338], ["O", 0.168, 0.8201, 0.9661], ["O", 0.9065, 0.4807, 0.8113], ["O", 0.5001, 0.5093, 0.9636], ["O", 0.2014, 0.4212, 0.7842], ["Ho", 0.4927, 0.1607, 0.676], ["Si", 0.2657, 0.8746, 0.8336], ["Si", 0.9909, 0.6396, 0.8276], ["O", 0.1608, 0.3255, 0.9634], ["Ho", 0.5817, 0.6065, 0.9229], ["O", 0.2687, 0.2528, 0.7365], ["Si", 0.1046, 0.9487, 0.6685], ["Si", 0.1857, 0.0755, 0.7305], ["O", 0.4978, 0.9956, 0.7621], ["O", 0.5251, 0.4849, 0.7582], ["O", 0.9536, 0.1882, 0.7736], ["O", 0.9924, 0.2587, 0.9101], ["O", 0.7998, 0.32, 0.9211], ["O", 0.7943, 0.2962, 0.8585]]}, "structure_after_r2scan": {"lattice_angstrom": [[9.228, 5.328, 0.0], [-9.228, 5.328, 0.0], [0.0, 0.0, 44.967]], "sites_fractional": [["Si", 0.0023, 0.4969, 0.6097], ["Si", 0.168, 0.8373, 0.6101], ["Si", 0.0054, 0.0022, 0.6102], ["Si", 0.168, 0.3344, 0.6087], ["Si", 0.3367, 0.6747, 0.6097], ["Si", 0.3379, 0.1688, 0.6101], ["Si", 0.503, 0.5049, 0.6111], ["Si", 0.6664, 0.8387, 0.6098], ["Si", 0.5026, 0.0002, 0.6069], ["Si", 0.6663, 0.3314, 0.6114], ["Si", 0.835, 0.6641, 0.6087], ["Si", 0.8379, 0.1705, 0.6092], ["C", 0.1668, 0.669, 0.5969], ["C", 0.3346, 0.0008, 0.5952], ["C", 0.1702, 0.1682, 0.5959], ["C", 0.3362, 0.5044, 0.597], ["C", 0.502, 0.8344, 0.5937], ["C", 0.5028, 0.3383, 0.5966], ["C", 0.6693, 0.6704, 0.5969], ["C", 0.8372, 0.0018, 0.5969], ["C", 0.6698, 0.1683, 0.5954], ["C", 0.8346, 0.4976, 0.5962], ["C", 0.0006, 0.8338, 0.5958], ["C", 0.0027, 0.3342, 0.5939], ["Si", 0.1665, 0.6671, 0.554], ["Si", 0.3331, 0.9998, 0.5534], ["Si", 0.1672, 0.1668, 0.5538], ["Si", 0.334, 0.5008, 0.5541], ["Si", 0.5002, 0.8331, 0.5528], ["Si", 0.5005, 0.3345, 0.5542], ["Si", 0.6667, 0.6672, 0.554], ["Si", 0.8341, 0.0002, 0.554], ["Si", 0.6676, 0.1675, 0.5536], ["Si", 0.8332, 0.4987, 0.5539], ["Si", 0.0002, 0.8334, 0.5537], ["Si", 0.0001, 0.3333, 0.553], ["C", 0.1667, 0.5, 0.5396], ["C", 0.3333, 0.8333, 0.5396], ["C", 0.1667, 1.0, 0.5396], ["C", 0.3333, 0.3333, 0.5396], ["C", 0.5, 0.6667, 0.5396], ["C", 0.5, 0.1667, 0.5396], ["C", 0.6667, 0.5, 0.5396], ["C", 0.8333, 0.8333, 0.5396], ["C", 0.6667, 1.0, 0.5396], ["C", 0.8333, 0.3333, 0.5396], ["C", 0.0, 0.6667, 0.5396], ["C", 0.0, 0.1667, 0.5396], ["Si", 0.1667, 0.5, 0.4974], ["Si", 0.3333, 0.8333, 0.4974], ["Si", 0.1667, 1.0, 0.4974], ["Si", 0.3333, 0.3333, 0.4974], ["Si", 0.5, 0.6667, 0.4974], ["Si", 0.5, 0.1667, 0.4974], ["Si", 0.6667, 0.5, 0.4974], ["Si", 0.8333, 0.8333, 0.4974], ["Si", 0.6667, 1.0, 0.4974], ["Si", 0.8333, 0.3333, 0.4974], ["Si", 0.0, 0.6667, 0.4974], ["Si", 0.0, 0.1667, 0.4974], ["C", 0.1667, 0.6667, 0.4834], ["C", 0.3333, 0.0, 0.4834], ["C", 0.1667, 0.1667, 0.4834], ["C", 0.3333, 0.5, 0.4834], ["C", 0.5, 0.8333, 0.4834], ["C", 0.5, 0.3333, 0.4834], ["C", 0.6667, 0.6667, 0.4834], ["C", 0.8333, 0.0, 0.4834], ["C", 0.6667, 0.1667, 0.4834], ["C", 0.8333, 0.5, 0.4834], ["C", 0.0, 0.8333, 0.4834], ["C", 0.0, 0.3333, 0.4834], ["Si", 0.1667, 0.6667, 0.4414], ["Si", 0.3333, 0.0, 0.4414], ["Si", 0.1667, 0.1667, 0.4414], ["Si", 0.3333, 0.5, 0.4414], ["Si", 0.5, 0.8333, 0.4414], ["Si", 0.5, 0.3333, 0.4414], ["Si", 0.6667, 0.6667, 0.4414], ["Si", 0.8333, 0.0, 0.4414], ["Si", 0.6667, 0.1667, 0.4414], ["Si", 0.8333, 0.5, 0.4414], ["Si", 0.0, 0.8333, 0.4414], ["Si", 0.0, 0.3333, 0.4414], ["C", 1.0, 0.5, 0.4276], ["C", 0.1667, 0.8333, 0.4276], ["C", 0.0, 0.0, 0.4276], ["C", 0.1667, 0.3333, 0.4276], ["C", 0.3333, 0.6667, 0.4276], ["C", 0.3333, 0.1667, 0.4276], ["C", 0.5, 0.5, 0.4276], ["C", 0.6667, 0.8333, 0.4276], ["C", 0.5, 1.0, 0.4276], ["C", 0.6667, 0.3333, 0.4276], ["C", 0.8333, 0.6667, 0.4276], ["C", 0.8333, 0.1667, 0.4276], ["Si", 1.0, 0.5, 0.3855], ["Si", 0.1667, 0.8333, 0.3855], ["Si", 0.0, 0.0, 0.3855], ["Si", 0.1667, 0.3333, 0.3855], ["Si", 0.3333, 0.6667, 0.3855], ["Si", 0.3333, 0.1667, 0.3855], ["Si", 0.5, 0.5, 0.3855], ["Si", 0.6667, 0.8333, 0.3855], ["Si", 0.5, 1.0, 0.3855], ["Si", 0.6667, 0.3333, 0.3855], ["Si", 0.8333, 0.6667, 0.3855], ["Si", 0.8333, 0.1667, 0.3855], ["C", 0.1667, 0.6667, 0.3714], ["C", 0.3333, 0.0, 0.3714], ["C", 0.1667, 0.1667, 0.3714], ["C", 0.3333, 0.5, 0.3714], ["C", 0.5, 0.8333, 0.3714], ["C", 0.5, 0.3333, 0.3714], ["C", 0.6667, 0.6667, 0.3714], ["C", 0.8333, 0.0, 0.3714], ["C", 0.6667, 0.1667, 0.3714], ["C", 0.8333, 0.5, 0.3714], ["C", 0.0, 0.8333, 0.3714], ["C", 0.0, 0.3333, 0.3714], ["H", 0.1667, 0.6667, 0.3476], ["H", 0.3333, 0.0, 0.3476], ["H", 0.1667, 0.1667, 0.3476], ["H", 0.3333, 0.5, 0.3476], ["H", 0.5, 0.8333, 0.3476], ["H", 0.5, 0.3333, 0.3476], ["H", 0.6667, 0.6667, 0.3476], ["H", 0.8333, 0.0, 0.3476], ["H", 0.6667, 0.1667, 0.3476], ["H", 0.8333, 0.5, 0.3476], ["H", 0.0, 0.8333, 0.3476], ["H", 0.0, 0.3333, 0.3476], ["Si", 0.9966, 0.4976, 0.0012], ["Si", 0.1655, 0.8318, 0.0026], ["Si", 0.9988, 0.0006, 0.0013], ["Si", 0.1643, 0.3312, 0.998], ["Si", 0.3274, 0.6633, 0.9994], ["Si", 0.3296, 0.1662, 0.9989], ["Si", 0.4978, 0.4989, 0.9992], ["Si", 0.6663, 0.8295, 0.9999], ["Si", 0.4979, 0.9975, 0.9987], ["Si", 0.6596, 0.3286, 0.9993], ["Si", 0.8315, 0.6669, 0.001], ["Si", 0.8294, 0.1626, 0.9987], ["C", 0.1637, 0.6642, 0.0153], ["C", 0.3322, 0.0001, 0.0137], ["C", 0.1645, 0.1659, 0.0137], ["C", 0.3304, 0.4988, 0.0129], ["C", 0.4982, 0.8296, 0.0122], ["C", 0.4963, 0.3314, 0.0134], ["C", 0.6647, 0.6645, 0.0145], ["C", 0.8306, 0.9985, 0.0139], ["C", 0.6649, 0.1648, 0.013], ["C", 0.8287, 0.4973, 0.0129], ["C", 0.9991, 0.8331, 0.0146], ["C", 0.9963, 0.3302, 0.0128], ["Si", 0.1665, 0.666, 0.0567], ["Si", 0.3335, 0.0006, 0.0558], ["Si", 0.1665, 0.1667, 0.0557], ["Si", 0.3327, 0.4998, 0.0553], ["Si", 0.4997, 0.8322, 0.0553], ["Si", 0.499, 0.3327, 0.0556], ["Si", 0.6659, 0.6661, 0.0561], ["Si", 0.8326, 0.9999, 0.056], ["Si", 0.6664, 0.1663, 0.0554], ["Si", 0.8319, 0.4992, 0.0558], ["Si", 1.0, 0.8335, 0.0565], ["Si", 0.9993, 0.3324, 0.0554], ["C", 0.1667, 0.5, 0.0699], ["C", 0.3333, 0.8333, 0.0699], ["C", 0.1667, 1.0, 0.0699], ["C", 0.3333, 0.3333, 0.0699], ["C", 0.5, 0.6667, 0.0699], ["C", 0.5, 0.1667, 0.0699], ["C", 0.6667, 0.5, 0.0699], ["C", 0.8333, 0.8333, 0.0699], ["C", 0.6667, 1.0, 0.0699], ["C", 0.8333, 0.3333, 0.0699], ["C", 0.0, 0.6667, 0.0699], ["C", 0.0, 0.1667, 0.0699], ["Si", 0.1667, 0.5, 0.112], ["Si", 0.3333, 0.8333, 0.112], ["Si", 0.1667, 1.0, 0.112], ["Si", 0.3333, 0.3333, 0.112], ["Si", 0.5, 0.6667, 0.112], ["Si", 0.5, 0.1667, 0.112], ["Si", 0.6667, 0.5, 0.112], ["Si", 0.8333, 0.8333, 0.112], ["Si", 0.6667, 1.0, 0.112], ["Si", 0.8333, 0.3333, 0.112], ["Si", 0.0, 0.6667, 0.112], ["Si", 0.0, 0.1667, 0.112], ["C", 0.1667, 0.6667, 0.126], ["C", 0.3333, 0.0, 0.126], ["C", 0.1667, 0.1667, 0.126], ["C", 0.3333, 0.5, 0.126], ["C", 0.5, 0.8333, 0.126], ["C", 0.5, 0.3333, 0.126], ["C", 0.6667, 0.6667, 0.126], ["C", 0.8333, 0.0, 0.126], ["C", 0.6667, 0.1667, 0.126], ["C", 0.8333, 0.5, 0.126], ["C", 0.0, 0.8333, 0.126], ["C", 0.0, 0.3333, 0.126], ["Si", 0.1667, 0.6667, 0.168], ["Si", 0.3333, 0.0, 0.168], ["Si", 0.1667, 0.1667, 0.168], ["Si", 0.3333, 0.5, 0.168], ["Si", 0.5, 0.8333, 0.168], ["Si", 0.5, 0.3333, 0.168], ["Si", 0.6667, 0.6667, 0.168], ["Si", 0.8333, 0.0, 0.168], ["Si", 0.6667, 0.1667, 0.168], ["Si", 0.8333, 0.5, 0.168], ["Si", 0.0, 0.8333, 0.168], ["Si", 0.0, 0.3333, 0.168], ["C", 1.0, 0.5, 0.1819], ["C", 0.1667, 0.8333, 0.1819], ["C", 0.0, 0.0, 0.1819], ["C", 0.1667, 0.3333, 0.1819], ["C", 0.3333, 0.6667, 0.1819], ["C", 0.3333, 0.1667, 0.1819], ["C", 0.5, 0.5, 0.1819], ["C", 0.6667, 0.8333, 0.1819], ["C", 0.5, 1.0, 0.1819], ["C", 0.6667, 0.3333, 0.1819], ["C", 0.8333, 0.6667, 0.1819], ["C", 0.8333, 0.1667, 0.1819], ["Si", 1.0, 0.5, 0.224], ["Si", 0.1667, 0.8333, 0.224], ["Si", 0.0, 0.0, 0.224], ["Si", 0.1667, 0.3333, 0.224], ["Si", 0.3333, 0.6667, 0.224], ["Si", 0.3333, 0.1667, 0.224], ["Si", 0.5, 0.5, 0.224], ["Si", 0.6667, 0.8333, 0.224], ["Si", 0.5, 1.0, 0.224], ["Si", 0.6667, 0.3333, 0.224], ["Si", 0.8333, 0.6667, 0.224], ["Si", 0.8333, 0.1667, 0.224], ["C", 0.1667, 0.6667, 0.238], ["C", 0.3333, 0.0, 0.238], ["C", 0.1667, 0.1667, 0.238], ["C", 0.3333, 0.5, 0.238], ["C", 0.5, 0.8333, 0.238], ["C", 0.5, 0.3333, 0.238], ["C", 0.6667, 0.6667, 0.238], ["C", 0.8333, 0.0, 0.238], ["C", 0.6667, 0.1667, 0.238], ["C", 0.8333, 0.5, 0.238], ["C", 0.0, 0.8333, 0.238], ["C", 0.0, 0.3333, 0.238], ["H", 0.1667, 0.6667, 0.2618], ["H", 0.3333, 0.0, 0.2618], ["H", 0.1667, 0.1667, 0.2618], ["H", 0.3333, 0.5, 0.2618], ["H", 0.5, 0.8333, 0.2618], ["H", 0.5, 0.3333, 0.2618], ["H", 0.6667, 0.6667, 0.2618], ["H", 0.8333, 0.0, 0.2618], ["H", 0.6667, 0.1667, 0.2618], ["H", 0.8333, 0.5, 0.2618], ["H", 0.0, 0.8333, 0.2618], ["H", 0.0, 0.3333, 0.2618], ["Si", 0.8244, 0.1633, 0.9264], ["O", 0.4305, 0.8905, 0.8482], ["O", 0.6536, 0.3138, 0.6472], ["O", 0.0322, 0.9813, 0.74], ["Si", 0.8462, 0.8404, 0.9504], ["O", 0.8349, 0.6486, 0.6449], ["O", 0.4246, 0.451, 0.7043], ["O", 0.9483, 0.7125, 0.8125], ["Si", 0.6583, 0.3231, 0.9273], ["Si", 0.4443, 0.3567, 0.7304], ["Si", 0.8538, 0.2889, 0.8245], ["O", 0.3469, 0.406, 0.8437], ["O", 0.5453, 0.2891, 0.7207], ["Ho", 0.7123, 0.9805, 0.7854], ["Ho", 0.0671, 0.3504, 0.7392], ["O", 0.1885, 0.4951, 0.8727], ["O", 0.8683, 0.3669, 0.7417], ["O", 0.7223, 0.1917, 0.8027], ["Si", 0.4999, 0.8407, 0.6628], ["O", 0.8974, 0.5453, 0.6958], ["O", 0.0188, 0.3168, 0.6945], ["O", 0.6921, 0.8252, 0.9628], ["O", 0.6868, 0.9463, 0.8402], ["O", 0.4014, 0.1955, 0.85], ["Ho", 0.6855, 0.3607, 0.7647], ["O", 0.5275, 0.1823, 0.9095], ["O", 0.8816, 0.8491, 0.8525], ["O", 0.1216, 0.6728, 0.9164], ["O", 0.143, 0.1707, 0.872], ["O", 0.4901, 0.9939, 0.9632], ["O", 0.0099, 0.5198, 0.9644], ["O", 0.6547, 0.8396, 0.746], ["Si", 0.1501, 0.6631, 0.9511], ["O", 0.1507, 0.3316, 0.6448], ["O", 0.7237, 0.0357, 0.9037], ["O", 0.9691, 0.8137, 0.6899], ["O", 0.5056, 0.9889, 0.6433], ["O", 0.175, 0.6846, 0.8244], ["O", 0.3075, 0.948, 0.8039], ["Si", 0.4008, 0.0348, 0.775], ["Si", 0.0858, 0.2414, 0.799], ["Ho", 0.833, 0.792, 0.744], ["Ho", 0.4503, 0.8031, 0.7308], ["O", 0.4901, 0.9312, 0.6931], ["O", 0.1199, 0.5845, 0.7341], ["O", 0.823, 0.1466, 0.9621], ["Si", 0.5245, 0.8063, 0.8407], ["O", 0.32, 0.1609, 0.9623], ["O", 0.1504, 0.9977, 0.915], ["O", 0.2965, 0.6626, 0.9625], ["Si", 0.2641, 0.2188, 0.8463], ["O", 0.8242, 0.8521, 0.7927], ["O", 0.4835, 0.2031, 0.7821], ["Ho", 0.8876, 0.0547, 0.8691], ["O", 0.1746, 0.169, 0.8144], ["O", 0.3431, 0.158, 0.6458], ["O", 0.6844, 0.4705, 0.9128], ["Si", 0.5322, 0.5798, 0.6818], ["O", 0.1998, 0.8978, 0.8596], ["Ho", 0.9969, 0.4567, 0.8924], ["Si", 0.0083, 0.3288, 0.6596], ["O", 0.496, 0.708, 0.6892], ["O", 0.0084, 0.4734, 0.6459], ["O", 0.161, 0.8511, 0.6472], ["O", 0.8279, 0.814, 0.9152], ["O", 0.2888, 0.9914, 0.7468], ["O", 0.2175, 0.0338, 0.6944], ["Si", 0.8485, 0.6495, 0.6799], ["O", 0.6455, 0.8496, 0.646], ["O", 0.9778, 0.2376, 0.8279], ["O", 0.51, 0.5218, 0.6482], ["O", 0.9585, 0.5951, 0.8633], ["O", 0.8614, 0.1894, 0.6456], ["Si", 0.8243, 0.7559, 0.8209], ["O", 0.3788, 0.4492, 0.9023], ["O", 0.6981, 0.6312, 0.6947], ["O", 0.3545, 0.71, 0.6456], ["Ho", 0.4578, 0.5213, 0.8006], ["O", 0.0228, 0.9994, 0.647], ["Si", 0.9507, 0.5385, 0.7298], ["O", 0.4778, 0.6754, 0.8656], ["Ho", 0.0172, 0.8117, 0.888], ["O", 0.6679, 0.6074, 0.8214], ["O", 0.6466, 0.3211, 0.963], ["O", 0.9831, 0.986, 0.964], ["Ho", 0.5559, 0.1379, 0.8625], ["O", 0.8647, 0.6016, 0.7499], ["Ho", 0.1904, 0.221, 0.9245], ["Si", 0.3414, 0.5057, 0.8719], ["O", 0.4908, 0.7397, 0.8075], ["O", 0.8399, 0.6937, 0.9642], ["Ho", 0.3376, 0.0073, 0.935], ["O", 0.1665, 0.8153, 0.9652], ["O", 0.9246, 0.4538, 0.812], ["O", 0.5042, 0.5059, 0.9635], ["O", 0.2062, 0.3966, 0.7852], ["Ho", 0.4957, 0.1516, 0.6748], ["Si", 0.2698, 0.8547, 0.8335], ["Si", 0.0005, 0.6121, 0.8283], ["O", 0.1618, 0.3223, 0.9626], ["Ho", 0.5899, 0.5975, 0.9233], ["O", 0.2745, 0.2312, 0.7367], ["Si", 0.1007, 0.9347, 0.6681], ["Si", 0.1959, 0.0549, 0.7302], ["O", 0.5066, 0.9706, 0.7655], ["O", 0.5247, 0.4625, 0.7591], ["O", 0.96, 0.1647, 0.7739], ["O", 0.9845, 0.2253, 0.9106], ["O", 0.8021, 0.3064, 0.9209], ["O", 0.7996, 0.2754, 0.8589]]}, "definitions": "The barrier for holes is the channel's valence edge less the insulator's, and that for electrons is the insulator's conduction edge less the channel's. By our own rule, the glass's valence edge passes over one filled level for every 20 anions, which in oxides usually puts it 0.2 to 0.7 eV under the highest, and with nitrogen can put it further. Its conduction edge passes over up to as many empty levels that are spread over fewer than ten atoms.", "run_times": ["r²SCAN and HSE06 on the channel's crystal in our DFT code (8 atoms): 8 s on 16 vCPUs (Intel Xeon).", "melt, quench and vibrations of the glass with PET-MAD, 6 runs (112 atoms): 2,403 to 2,603 s each on 4 vCPUs (AMD EPYC).", "r²SCAN relaxation of the glass in our DFT code, 6 runs (112 atoms): 119 to 552 s each on 16 vCPUs (AMD EPYC, Intel Xeon).", "levels of the glass in our DFT code, once with HSE06 and twice with dielectric-dependent PBE0, 6 runs (112 atoms): 223 to 451 s each on 16 vCPUs (AMD EPYC, Intel Xeon).", "melt and quench of the insulator on the channel with PET-MAD, 10 runs (278 atoms): 1,169 to 2,249 s each on 16 vCPUs (AMD EPYC).", "r²SCAN relaxation of the stack in our DFT code, 10 runs (374 atoms): 228 to 746 s each on 16 vCPUs (Intel Xeon)."]}